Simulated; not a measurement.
{"formula": "NdAuSb", "space_group": "P6_3/mmc", "property": "Mössbauer parameters", "of": {"nucleus": "121Sb"}, "method": {"name": "r²SCAN", "program": "our DFT code", "known_error": "In our tests its isomer shifts missed 16 measured ones by 0.5 mm/s on average, and its quadrupole couplings missed 83 measured ones of various elements, three of them Sb's, by 10% in the median."}, "notes": ["The parameters are for atoms at rest. Velocities are for the γ ray of 37.13 keV. The coupling is eQVzz, for the ground level's tabulated quadrupole moment Q of −543 mb (Stone, IAEA, INDC(NDS)-0833, 2021).", "The isomer shift is against InSb, from the density at the nucleus by a straight line that is fitted to the measured shifts of 16 sites. In our tests that line put InSb itself at +0.47 mm/s, and not at zero. How well it ranks similar crystals hasn't been tested. Any hyperfine field from the 4f moments of Nd is left out.", "Spin–orbit coupling is left out, which can move the gradients at and beside Au and Sb. In our tests it moved some heavy elements' by next to nothing, and Bi's in Bi₂Se₃ by over half.", "The remaining notes are on the crystal's structure and ground state.", "Nd is calculated as trivalent, with its 4f electrons held in the core, so their moment and levels are left out. Its PAW file is pslibrary's, regenerated with an added f projector that was set by agreement with VASP.", "The ground state's values with spin–orbit coupling are our DFT code's without it, plus the changes that VASP finds in r²SCAN, since our DFT code can't add it with our PAW files that hold 4f electrons in the core."], "caution": "The crystal's structure or ground state is in some doubt; see the notes after the results.", "values": {"sites": {"Sb": {"isomer_shift_mm_per_s": 1.29, "quadrupole_coupling_mm_per_s": 4.79, "Vzz_1e21_V_per_m2": -10.9, "asymmetry": 0, "Vzz_axis": "along c"}}}, "structure": {"cell": {"a": 4.621, "c": 16.819}, "sites": [["Nd", "2a", 0, 0, 0], ["Nd", "2b", 0, 0, 0.25], ["Au", "4f", "1/3", "2/3", 0.1618], ["Sb", "4f", "1/3", "2/3", 0.6103]], "relaxed_in": "r²SCAN", "starting_structure": "a measured one from the Crystallography Open Database"}, "ground_state": {"method": "r²SCAN", "program": "our DFT code", "energy_above_hull_meV_per_atom": 2, "magnetic_order_without_4f_moments": "none"}, "notes_on_the_results": {"notes": ["By Löwdin's projections, Sb's valence shell holds 1.60 s and 3.90 p electrons, of which the p orbital along the axis of Vzz holds 1.33 electrons, and the two across it 1.28 each on average. These counts move charge from anions to cations, so they compare only between sites with like neighbours, and to about 0.03 electron. In our tests an imbalance of under 0.2 electron followed the gradient poorly. In a few test crystals an s electron was worth about −19 mm/s of shift, and a p electron +1.", "The remaining notes are on the crystal's structure and ground state.", "The ground state's bands, in r²SCAN, touch or overlap only slightly, and that functional can close a real gap."]}, "run_times": {"this_property": ["Our DFT code, r²SCAN single point with electric field gradients (12 atoms, 784 k-points): 13 s on 16 vCPUs (AMD EPYC).", "Our DFT code, r²SCAN single point with electric field gradients (12 atoms, 363 k-points): 23 s on 4 vCPUs (AMD EPYC).", "Our DFT code, r²SCAN single point (12 atoms, 363 k-points): 31 s on 4 vCPUs (AMD EPYC).", "Together these used 7.1 vCPU-minutes."]}}